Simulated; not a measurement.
{"formula": "La2ReOs2B5", "space_group": "C2", "property": "relaxed structure and formation energy", "method": {"name": "r²SCAN", "program": "our DFT code", "known_error": "On alloys and other crystals with few anions or none in our tests, it missed measured formation enthalpies by 0.05 eV per atom and volumes by 1.5% on average. Its competing phases and elements may have used any of our builds. Put on one zero, their energies agreed within 0.13 meV per atom in nine of ten, but about one magnetic run in fifty ended in another state."}, "notes": ["A learned potential took the relaxation's first steps, and DFT finished it. No distortion of lower symmetry was looked for, except any that an order of spins or orbitals brings, so the crystal may be unstable against one.", "The values with spin–orbit coupling rest on a further run, with no atom moved. All the others leave it out. In our tests on six compounds, our DFT code and VASP differed by 0.01 eV per atom on average in the coupling's effect on the formation energy.", "The hull is built from a list of measured and predicted phases of these elements, in the same method. Most of those were relaxed by a learned potential and then loosely by DFT, which in a few left the potential's cell as it was.", "In our tests the cohesive energies of 22 transition metals missed by 0.4 eV per atom on average, and a compound carries its elements' errors in proportion.", "The states at the Fermi level are averaged over about 0.1 eV.", "A label such as B1 counts that element's sites, in the structure's order.", "Our list of phases has no other structure of this formula, so none was compared."], "structure": {"cell": {"a": 10.828, "b": 4.11, "c": 8.104, "beta": 125.31}, "sites": [["La", "4c", 0.1663, 0, 0.7608], ["Re", "2a", 0, 0.2246, 0], ["Os", "4c", 0.1326, 0.49, 0.4055], ["B", "2b", 0, 0.4963, 0.5], ["B", "4c", 0.0279, 0.731, 0.1209], ["B", "4c", 0.1437, 0.0043, 0.3144]], "relaxed_in": "r²SCAN", "before_relaxation": {"source": "a calculated one from the Open Quantum Materials Database", "space_group": "C2", "cell": {"a": 10.816, "b": 4.117, "c": 8.141, "beta": 125.49}, "sites": [["La", "4c", 0.166, 0, 0.7607], ["Re", "2a", 0, 0.2231, 0], ["Os", "4c", 0.1322, 0.4879, 0.4048], ["B", "2b", 0, 0.4959, 0.5], ["B", "4c", 0.0265, 0.7293, 0.1203], ["B", "4c", 0.144, 0.0014, 0.3135]]}}, "values": {"formation_energy_eV_per_atom": -0.532, "energy_above_hull_meV_per_atom": 0, "cohesive_energy_eV_per_atom": 6.79, "band_gap_eV": 0.0, "states_at_fermi_level_per_eV_per_atom": 0.19, "unenhanced_sommerfeld_coefficient_mJ_per_K2_per_mol_of_atoms": 0.46, "density_g_per_cm3": 10.14, "volume_Å3_per_atom": 14.72, "magnetic_order": "none", "formation_energy_with_spin_orbit_eV_per_atom": -0.519, "band_gap_with_spin_orbit_eV": 0.0, "states_at_fermi_level_with_spin_orbit_per_eV_per_atom": 0.19, "dimensions_of_bonding": 3, "is_polar": true, "nearest_neighbours_Å": {"B–B": 1.68, "Os–B": 1.98, "Re–B": 2.2, "La–B": 2.73}, "neighbours": {"La": "9 B at 2.73 to 3.48 Å, 5 Os (1 at 3.15, 2 at 3.36 and 2 at 3.41 Å), 2 Re at 3.16 and 3.45 Å and 3 La (1 at 3.64 and 2 at 3.80 Å) [2 more B at 4.09 to 4.13 Å]", "Re": "6 B (2 at 2.20, 2 at 2.25 and 2 at 2.27 Å), 2 Os at 2.93 Å and 4 La (2 at 3.16 and 2 at 3.45 Å)", "Os": "5 B at 1.98 to 2.27 Å, 2 Os at 2.92 Å, 1 Re at 2.93 Å and 5 La (1 at 3.15, 2 at 3.36 and 2 at 3.41 Å)", "B1": "2 Os at 1.98 Å (178° apart) and 4 La (2 at 2.73 and 2 at 2.76 Å)", "B2": "2 B at 1.68 and 1.74 Å (130° apart), 1 Os at 2.14 Å, 2 Re at 2.20 and 2.25 Å and 3 La (1 at 2.98, 1 at 3.02 and 1 at 3.40 Å)", "B3": "1 B at 1.74 Å, 3 Os (2 at 2.16 and 1 at 2.27 Å), 1 Re at 2.27 Å and 3 La (1 at 3.05, 1 at 3.19 and 1 at 3.22 Å)"}, "lowest_mixture_of_other_formulas": [{"formula": "La2Re3B7", "space_group": "Pcca", "share_of_atoms": 0.4, "formation_energy_eV_per_atom": -0.526, "structure_is_from": "the Materials Project"}, {"formula": "La2Os3B5", "space_group": "C2", "share_of_atoms": 0.356, "formation_energy_eV_per_atom": -0.544, "structure_is_from": "OQMD"}, {"formula": "LaOs2B2", "space_group": "Fddd", "share_of_atoms": 0.222, "formation_energy_eV_per_atom": -0.518, "structure_is_from": "the Materials Project"}, {"formula": "La4Os", "space_group": "I4_1/amd", "share_of_atoms": 0.022, "formation_energy_eV_per_atom": -0.176, "structure_is_from": "Alexandria"}], "energy_above_that_mixture_meV_per_atom": -9}, "notes_on_the_results": {"notes": ["The formation energy is relative to double hcp La, hcp Re, hcp Os and α-rhombohedral B.", "No lower state came from starting with parallel or opposed spins.", "Its electrons could fill whole bands, but these overlap the next by at least 0.80 eV."]}, "run_times": {"relaxation_and_ground_state": ["The learned potential PET-MAD, first guess at the structure, which DFT may not use (10 atoms): 11 s on 4 vCPUs (AMD EPYC).", "Our DFT code, r²SCAN single point, 3 runs (10 atoms): from 16 s to 41 s (both of those: 240 k-points, light settings) on 4 vCPUs (Intel Xeon), summing to 78 s.", "Our DFT code, r²SCAN single point, 8 runs: from 13 s (10 atoms, 240 k-points, spin-polarised, light settings) to 74 s (20 atoms, 120 k-points, spin-polarised, light settings) on 16 vCPUs (Intel Xeon), summing to 4.3 min.", "Our DFT code, r²SCAN relaxation (10 atoms, 288 k-points, 7 steps): 58 s on 16 vCPUs (Intel Xeon).", "Our DFT code, r²SCAN single point with band energies, 2 runs (10 atoms, 300 k-points): 28 s (bands at 414 k-points) and 78 s (bands at 1,433 k-points) on 16 vCPUs (Intel Xeon).", "Our DFT code, r²SCAN single point with band energies, 2 runs (10 atoms, 300 k-points): 34 s (bands at 30 k-points) and 43 s (bands at 24 k-points) on 4 vCPUs (Intel Xeon).", "Our DFT code, r²SCAN single point with density of states (10 atoms, 144 k-points, 1,152-point k-mesh for the density of states): 17 s on 16 vCPUs (Intel Xeon).", "Our DFT code, r²SCAN+SOC single point with density of states (10 atoms, 144 k-points, 1,152-point k-mesh for the density of states): 71 s on 16 vCPUs (Intel Xeon).", "Together these used 2.5 vCPU-hours."]}}